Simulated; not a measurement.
{"formula": "Rb6SrCl8", "space_group": "Fm-3m", "property": "Bader charges", "method": {"name": "r²SCAN+rVV10, with Bader's analysis of the density", "program": "our DFT code", "known_error": "In our tests on over 100 crystals, our DFT code's and VASP's mean charges of an element differed by 0.01 e in the median, and by about 0.3 e at most, in perchlorates, where our DFT code's match a calculation with all the electrons."}, "notes": ["A Bader charge is not an oxidation state: in a salt it's usually smaller, and in an alloy it also counts how the atoms share the space.", "Our own script averages the atoms' charges, and gives any maximum of the density on a bond between two like atoms of a non-metal or metalloid to those atoms.", "The remaining notes are on the crystal's structure and ground state.", "The gap of a halide in r²SCAN+rVV10 is typically 25 to 35% too narrow, by our tests."], "structure": {"cell": {"a": 13.05}, "sites": [["Rb", "24d", 0, 0.25, 0.25], ["Sr", "4a", 0, 0, 0], ["Cl", "8c", 0.25, 0.25, 0.25], ["Cl", "24e", 0.2214, 0, 0]], "relaxed_in": "r²SCAN+rVV10", "starting_structure": "a calculated one from the Alexandria database"}, "values": {"mean_charges_e": {"Rb": 0.86, "Sr": 1.61, "Cl": -0.85}, "mean_basin_volumes_Å3": {"Rb": 28.6, "Sr": 18.6, "Cl": 38.5}}, "ground_state": {"method": "r²SCAN+rVV10", "program": "our DFT code", "energy_above_hull_meV_per_atom": 24, "magnetic_order": "none"}, "notes_on_the_results": {"notes": ["The basins leave out 10% of the cell, where the density is under 0.001 electrons per bohr³."]}, "run_times": {"this_property": ["Our DFT code, r²SCAN+rVV10 single point with Bader charges (15 atoms, 4×4×4 k-mesh): 33 s on 4 vCPUs (Intel Xeon)."]}}